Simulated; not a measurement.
{"formula": "BaCO3", "space_group": "R3m", "property": "spin–orbit splittings at the band edges", "method": {"name": "r²SCAN with spin–orbit coupling", "program": "dft", "known_error": "In our tests on 11 semiconductors with no atom heavier than tellurium, r²SCAN's split-off energies were typically 5% under the measured ones (in Carrier and Wei, arXiv:cond-mat/0403409), while its gaps are usually too narrow, and its spin splittings have had only one test against measurement (Sakano et al., arXiv:1205.3005)."}, "notes": ["The bands, and so the gap, were made self-consistent with spin–orbit coupling, with no atom moved.", "Coordinates of k are in the reciprocal axes of the conventional cell.", "The remaining notes are on the crystal's structure and ground state.", "A real form can lie above another if it is made at high pressure or temperature. DFT can also misrank two forms, as r²SCAN puts rutile above anatase, and hcp Co above bcc.", "The gap in r²SCAN is typically 20 to 30% too narrow, by our tests."], "structure": {"cell": {"a": 5.359, "c": 9.034}, "sites": [["Ba", "3a", 0, 0, 0], ["C", "3a", 0, 0, 0.4413], ["O", "9b", 0.1388, 0.8612, 0.4384]], "relaxed_in": "r²SCAN", "starting_structure": "a calculated one from the Materials Project"}, "values": {"r²SCAN_gap_without_the_coupling_eV": 5.21, "r²SCAN_gap_with_the_coupling_eV": 5.21, "valence_top_at": "zone-boundary point k = (0, 0, 1.5)", "conduction_bottom_at": "near k = (0, 0, 0.29)", "valence_spin_splitting_meV": 0, "valence_spin_splitting_coefficient_α_eV_Å": "under 0.05", "conduction_spin_splitting_meV": 0}, "ground_state": {"method": "r²SCAN", "program": "dft", "energy_above_hull_meV_per_atom": 21, "magnetic_order": "none"}, "notes_on_the_results": {"notes": ["Without the coupling, neither edge is a threefold level that lies clear of the other bands, so no split-off energy is given.", "Spins at the valence edge: the band's two branches lie within 1 meV of each other. Near the zone-boundary point k = (0, 0, 1.5) they have no splitting that is linear in k, or one with a coefficient under 0.05 eV Å.", "Spins at the conduction edge: the band's two branches lie within 1 meV of each other. The edge is a valley away from the k-points at which time reversal makes them meet, so it has no linear coefficient.", "The remaining notes are on the crystal's structure and ground state.", "The crystal lies 21 meV per atom above another structure of this formula, a measured one (COD 9013804) in space group Pnma."]}, "run_times": {"this_property": ["r²SCAN+SOC single point with band energies (5 atoms, 175 k-points, with a search for the band edges over many further k-points): 8 s on 16 vCPUs (AMD EPYC)."]}}